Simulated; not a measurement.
{"film": "amorphous LaAlO₃", "guest": "Ti", "charge": "+1", "method": "Plane-wave PAW DFT in our DFT code, at Γ, in fixed periodic cells with one added atom of the guest. Many starts were proposed by a learned potential, and r²SCAN found every structure here, with a cutoff of 330 eV, coarse grids and a held total spin. Energies are single points at those structures, with a free spin and the program's search for lower electronic states, in r²SCAN, r²SCAN+rVV10 and PBEsol at 570 eV, and in HSE06 and DD-PBE0 at 510 eV. (The cutoffs are smooth, and the program's warnings quote their upper ends, 10% higher.) Another method may prefer another site, spin or path than r²SCAN's. DD-PBE0 is PBE0 with 1/ε∞ of exact exchange, here 0.29. A full shell with a wide gap was tested for a magnetic state only in r²SCAN. There is no spin–orbit coupling, and no thermal or zero-point term. A cell's highest filled and lowest empty Kohn–Sham levels are given where they lie at the guest, shifted for its images, which can put them outside the gap.", "cells": "The film is modelled by 6 periodic cells, with no surface, which were chosen from 8 for a low energy and a wide gap. First the learned potential PET-MAD-S 1.6 quenched them from the melt at a median rate of about 60 K/ps, with springs to keep hot anions from pairing. r²SCAN, in an earlier build of our DFT code, then aged each by keeping whichever of over 100 local disturbances lowered it, and r²SCAN+rVV10 relaxed it to zero stress. This record uses 2 of them.", "check_against_measurements": "This film and charge haven't been checked. In the method's main check, which it missed, singly charged ions' barriers in SiO₂ and As₂Se₃ were about a quarter too low. Six looser comparisons were from 56% too low to 31% too high, and four disputed or doubtful measurements were missed by factors of 2 to 9.", "known_errors": "Cells' barriers scatter by a median 21% of their mean. A missed chain leaves a barrier too high, and a missed site too low. Searched twice as hard from another seed, 11 barriers under 2.8 eV moved by a mean of 7% (37% at worst). Higher ones are usually too high: 11 moved by a mean of 12% (39% at worst), mostly downwards. The RPA, at r²SCAN's structures, differed from 113 full shells' barriers by a mean of 4%, and VASP's r²SCAN from 14 barriers by 1%. In cells four times as large, 9 barriers at charge +1 moved by a mean of 1.4%, and 3 other saddles weren't found again. Real films have rarer and deeper traps, and other defects, than a few small cells do.", "film_alone": {"atoms_in_a_cell": {"Al": 21, "La": 21, "O": 63}, "density_g_per_cm3": 4.99, "r²SCAN_permittivity_at_Γ_as_a_median_of_three_cells": {"static": 16.14, "optical": 3.48}, "gap_at_Γ_eV": {"r²SCAN": 4.15, "r²SCAN+rVV10": 4.06, "PBEsol": 3.61, "HSE06": 5.2, "DD-PBE0": 6.3}}, "definitions": "A cell's barrier is the highest top on the lowest chain of hops found that takes the guest from its lowest site to a site at least 10 Å away, and counts from the lowest site. The search, in r²SCAN, pulled the guest from the low sites in many directions, ran elastic bands between some of them, converged the saddles that mattered, and relaxed to both sides of each. The other methods were run only at the first site and r²SCAN's one or two highest tops, so they can miss their own highest. It's that atom's own barrier, with no field and no other defect. The charge is the whole cell's, and the barrier has no correction for its images. The film's strain energy is that of its atoms as they stand, with the guest taken away, over the untouched film. Its lasting change compares the last site with the first, each emptied and relaxed. Two of the film's atoms count as bonded up to 0.33 Å over their covalent radii's sum, unless both are Si, Ge, B or P and they share two or more N, O or C neighbours. A bond is listed as broken or made only if their distance also changes by over 0.5 Å, and a metal's contacts with metals, Si or Ge aren't listed.", "this_charge's_mean_energy_over_the_stablest_at_mid-gap_eV": {"r²SCAN": 3.07, "HSE06": 3.62}, "mean_barrier_eV": {"r²SCAN": 2.97, "r²SCAN+rVV10": 3.0, "PBEsol": 2.7, "HSE06": 2.93, "DD-PBE0": 2.98}, "methods_spread_percent_of_r²SCAN's": 10, "methods_agree_on_the_cells'_order": false, "rates": {"about": "log₁₀ of the rate a second of such a move, from each method's mean barrier, with an assumed prefactor of 10¹³ a second, no field, and the film and the charge unchanged. An error of 0.2 eV is 1.5 powers of ten at 400 °C.", "100 °C": {"r²SCAN": -27.1, "r²SCAN+rVV10": -27.5, "PBEsol": -23.5, "HSE06": -26.6, "DD-PBE0": -27.2, "r²SCAN's_slowest_and_fastest_cells": [-28.9, -25.3]}, "400 °C": {"r²SCAN": -9.2, "r²SCAN+rVV10": -9.5, "PBEsol": -7.2, "HSE06": -8.9, "DD-PBE0": -9.3, "r²SCAN's_slowest_and_fastest_cells": [-10.2, -8.2]}}, "by_cell": {"cell 1": {"search": "5 paths that a learned potential proposed, 246 pulls and 11 bands met 141 sites and 20 converged saddles, in 12,525 force calls, of which the last 4,863 gained little or nothing.", "barrier_eV": {"r²SCAN": 3.1, "r²SCAN+rVV10": 3.15, "PBEsol": 2.62, "HSE06": 2.99, "DD-PBE0": 3.07}, "r²SCAN": {"lowest_site": {"film's_bonds_changed": {"broken": {"Al–O": 1, "La–O": 9}, "made": {"La–O": 12}}, "neighbours_Å": "O 2.09, O 2.10, O 2.17, O 2.27, O 2.33", "guest's_Bader_charge_e": 1.27, "cell's_moment_μB": 3.0, "guest's_Hirshfeld_moment_μB": 1.76, "highest_filled_level": {"over_the_film's_valence_edge_eV": 3.38, "share_on_the_guest": 0.62}, "film's_strain_energy_eV": 3.0, "atoms_within_3.6_Å_of_the_guest_xyz": "O -0.11 -1.72 -1.18; O 0.52 -0.73 1.90; O -0.44 1.85 1.03; O -0.39 1.03 -1.98; O -2.32 -0.16 -0.10; Al 2.14 -1.34 2.05; La 1.76 2.30 1.51; La -1.86 2.63 -0.57; La -1.60 -1.53 2.48; La -2.04 -0.69 -2.55; Al 1.03 1.86 -2.60; Al -0.98 -3.20 -0.80; O 1.61 2.83 -1.23"}, "highest_top": {"distance_from_the_lowest_site_Å": 9.3, "film's_bonds_changed_since_then": {"broken": {"La–O": 16}, "made": {"Al–O": 1, "La–O": 10}}, "neighbours_Å": "O 1.88, O 1.99, O 2.17, La 2.75", "guest's_Bader_charge_e": 1.16, "cell's_moment_μB": 3.0, "guest's_Hirshfeld_moment_μB": 1.83, "highest_filled_level": {"over_the_film's_valence_edge_eV": 2.64, "share_on_the_guest": 0.68}, "film's_strain_energy_eV": 3.02, "atoms_within_3.6_Å_of_the_guest_xyz": "O -1.04 -1.16 -1.05; O 0.48 1.84 0.59; O 2.02 -0.39 0.69; Al 2.10 1.28 0.16; La -2.37 -0.45 1.32; O 2.13 1.18 -1.58; O -0.49 -2.38 1.98; Al -1.90 -0.85 -2.54; La -1.81 2.74 -0.21; La 0.94 -2.67 -1.86; O -0.40 2.55 -2.24; La 1.36 -0.88 3.09; Al 1.07 1.81 -2.81"}, "hops": [{"top_eV": 2.99, "neighbours_at_the_top_Å": "O 1.94, O 1.98, O 2.00, O 2.67, La 3.22", "next_site_eV": 0.93, "neighbours_there_Å": "O 2.03, O 2.11, O 2.14, O 2.18, O 2.23, O 2.48", "guest_moves_Å": 3.8, "film's_largest_move_Å": 3.1, "lesser_sites_passed": 3}, {"top_eV": 2.67, "neighbours_at_the_top_Å": "O 1.89, O 1.97, O 2.00, O 2.34, O 2.63, La 2.77", "next_site_eV": 0.69, "neighbours_there_Å": "O 1.92, O 1.96, O 2.06, O 2.17, La 2.86", "guest_moves_Å": 3.2, "film's_largest_move_Å": 2.2, "lesser_sites_passed": 2}, {"top_eV": 1.24, "neighbours_at_the_top_Å": "O 1.95, O 2.02, O 2.29, O 2.44, O 2.52, La 3.10", "next_site_eV": 0.5, "neighbours_there_Å": "O 1.97, O 2.07, O 2.13, O 2.15, O 2.37", "guest_moves_Å": 1.9, "film's_largest_move_Å": 0.6, "lesser_sites_passed": 2}, {"top_eV": 2.59, "neighbours_at_the_top_Å": "O 1.94, O 2.07, O 2.11, O 2.12, La 2.70, La 3.14", "next_site_eV": 2.31, "neighbours_there_Å": "O 2.05, O 2.07, O 2.09, O 2.23, O 2.27, La 2.60", "guest_moves_Å": 3.2, "film's_largest_move_Å": 2.0, "lesser_sites_passed": 7}, {"top_eV": 3.1, "top_is": "a site with next to no barrier beside it", "neighbours_at_the_top_Å": "O 1.88, O 1.99, O 2.17, La 2.75", "next_site_eV": 1.42, "neighbours_there_Å": "O 1.98, O 2.07, O 2.10, O 2.20, O 2.79, La 2.83", "guest_moves_Å": 3.0, "film's_largest_move_Å": 0.9, "lesser_sites_passed": 1}, {"top_eV": 2.83, "top_is": "the highest point of a pull or a band, as no saddle converged", "neighbours_at_the_top_Å": "O 1.92, O 1.94, O 1.96, O 2.30, O 2.46", "next_site_eV": 2.47, "neighbours_there_Å": "O 2.04, O 2.05, O 2.08, O 2.17, O 2.24, Al 2.45, O 2.52, O 2.75, La 2.91, La 2.92", "guest_moves_Å": 2.6, "film's_largest_move_Å": 0.7}], "film's_bonds_changed_at_the_end": {"broken": {"La–O": 14}, "made": {"Al–O": 1, "La–O": 13}}, "lasting_change_in_the_film_eV": -0.44}}, "cell 2": {"search": "10 paths that a learned potential proposed, 227 pulls and 22 bands met 164 sites and 43 converged saddles, in 16,223 force calls, of which the last 5,479 gained little or nothing.", "barrier_eV": {"r²SCAN": 2.83, "r²SCAN+rVV10": 2.86, "PBEsol": 2.78, "HSE06": 2.86, "DD-PBE0": 2.88}, "r²SCAN": {"lowest_site": {"film's_bonds_changed": {"broken": {"La–O": 4}, "made": {"La–O": 4}}, "neighbours_Å": "O 1.85, O 1.99, O 2.10, O 2.17, O 2.75", "guest's_Bader_charge_e": 1.26, "cell's_moment_μB": 1.0, "guest's_Hirshfeld_moment_μB": 0.59, "highest_filled_level": {"over_the_film's_valence_edge_eV": 3.06, "share_on_the_guest": 0.6}, "film's_strain_energy_eV": 3.48, "atoms_within_3.6_Å_of_the_guest_xyz": "O -0.28 -0.07 -1.83; O 1.91 0.51 -0.20; O -0.18 1.20 1.72; O -2.14 0.34 0.14; Al -1.84 0.67 1.84; O 1.46 -1.59 1.71; Al 2.65 -0.89 0.60; La 0.62 3.08 0.38; La -2.22 1.62 -1.91; Al -0.24 -1.18 -3.16; La 2.12 1.04 -2.55; La 0.56 -3.45 0.24"}, "highest_top": {"distance_from_the_lowest_site_Å": 8.6, "film's_bonds_changed_since_then": {"broken": {"La–O": 3}, "made": {"La–O": 2}}, "neighbours_Å": "O 2.04, O 2.09, O 2.29, O 2.30, O 2.33, O 2.58, La 2.74, La 2.84", "guest's_Bader_charge_e": 1.29, "cell's_moment_μB": 3.0, "guest's_Hirshfeld_moment_μB": 1.74, "highest_filled_level": {"over_the_film's_valence_edge_eV": 3.46, "share_on_the_guest": 0.5}, "film's_strain_energy_eV": 2.91, "atoms_within_3.6_Å_of_the_guest_xyz": "O 0.97 1.00 -1.50; O -0.49 -2.01 -0.28; O 1.51 -1.07 1.35; O -1.86 0.40 -1.30; O -0.70 2.01 0.95; Al 0.16 -2.18 1.32; O -0.91 -1.04 2.18; La -2.53 0.18 1.03; La 2.83 0.09 -0.23; La -0.25 -1.71 -2.61; La -0.83 2.71 -1.50; La 0.74 0.49 3.13; O 2.17 1.95 1.75"}, "hops": [{"top_eV": 1.52, "neighbours_at_the_top_Å": "O 1.85, O 1.94, O 1.95, La 3.15", "next_site_eV": 0.69, "neighbours_there_Å": "O 1.90, O 1.93, O 2.06, O 2.06", "guest_moves_Å": 3.2, "film's_largest_move_Å": 1.0, "lesser_sites_passed": 6}, {"top_eV": 2.41, "neighbours_at_the_top_Å": "O 1.87, O 1.93, O 2.03, O 2.29, La 2.80", "next_site_eV": 0.66, "neighbours_there_Å": "O 1.86, O 2.02, O 2.03, O 2.07", "guest_moves_Å": 3.8, "film's_largest_move_Å": 1.8, "lesser_sites_passed": 3}, {"top_eV": 2.64, "neighbours_at_the_top_Å": "O 1.97, O 2.02, O 2.17, O 2.84, La 2.92, La 3.05", "next_site_eV": 1.46, "neighbours_there_Å": "O 1.86, O 1.96, O 2.10, O 2.23, Al 3.05", "guest_moves_Å": 4.0, "film's_largest_move_Å": 1.3, "lesser_sites_passed": 9}, {"top_eV": 2.37, "neighbours_at_the_top_Å": "O 1.78, O 1.98, O 2.06, La 3.08", "next_site_eV": 1.02, "neighbours_there_Å": "O 1.91, O 1.97, O 2.02, O 2.05", "guest_moves_Å": 3.8, "film's_largest_move_Å": 1.7, "lesser_sites_passed": 3}, {"top_eV": 2.83, "neighbours_at_the_top_Å": "O 2.04, O 2.09, O 2.29, O 2.30, O 2.33, O 2.58, La 2.74, La 2.84", "next_site_eV": 1.91, "neighbours_there_Å": "O 1.88, O 1.92, O 1.96, La 2.86", "guest_moves_Å": 3.2, "film's_largest_move_Å": 1.4, "lesser_sites_passed": 4}, {"top_eV": 2.67, "neighbours_at_the_top_Å": "O 1.95, O 1.98, O 2.15, O 2.44, La 2.74, La 2.81", "next_site_eV": 2.07, "neighbours_there_Å": "O 1.97, O 2.04, O 2.10, O 2.25, O 2.35, Al 2.44, La 2.86", "guest_moves_Å": 2.6, "film's_largest_move_Å": 1.0}], "film's_bonds_changed_at_the_end": {"broken": {"La–O": 1}, "made": {"La–O": 1}}, "lasting_change_in_the_film_eV": 0.37}}}, "doubts": ["Some of these results are doubtful; see the notes after them."], "notes_on_the_results": {"doubts": ["At the lowest site in cell 1, in r²SCAN, r²SCAN+rVV10, PBEsol, HSE06 and DD-PBE0, much of the spin lies in the film, away from the guest.", "At the highest top in cell 2, the state in r²SCAN, r²SCAN+rVV10, PBEsol, HSE06 and DD-PBE0 has a moment of about 3 μB, but the structure was found with 1."]}, "run_times": ["further relaxations at one charge, in r²SCAN at the searches' cutoff, in our DFT code, 2 runs (106 atoms): 181 to 227 s each on one H100.", "a stretch of the search for hops, in r²SCAN at the searches' cutoff, in our DFT code, 4 runs (106 atoms): 1,102 to 2,921 s each on one H100.", "searches for saddles and their ends with a learned potential, and not DFT, 4 runs (106 atoms): 609 to 828 s each on one shared H100.", "saddles from proposed paths, in r²SCAN at the searches' cutoff, in our DFT code, 2 runs (106 atoms): 263 to 952 s each on one H100.", "single points in r²SCAN, with the search for lower states, in our DFT code, 8 runs (105 to 106 atoms): 62 to 1,530 s each on 8 vCPUs (AMD EPYC 9755).", "single points in r²SCAN, then r²SCAN+rVV10, then PBEsol, with the search for lower states, in our DFT code, 6 runs (106 atoms): 471 to 751 s each on 8 vCPUs (AMD EPYC 9755).", "single points in HSE06, then DD-PBE0, with the search for lower states, in our DFT code, 6 runs (106 atoms): 39 to 59 s each on one H100.", "relaxations of the film with the guest taken out, in r²SCAN at the searches' cutoff, in our DFT code, 2 runs (105 atoms): 391 to 486 s each on 4 vCPUs (AMD EPYC 9755).", "bands that could complete a lower chain, in r²SCAN at the searches' cutoff, in our DFT code (106 atoms): 109 s on one H100."]}